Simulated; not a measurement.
{"formula": "Sc3Au4Si4", "space_group": "Immm", "property": "Bader charges", "method": {"name": "r²SCAN, with Bader's analysis of the density", "program": "our DFT code", "known_error": "In our tests on over 100 crystals, our DFT code's and VASP's mean charges of an element differed by 0.01 e in the median, and by about 0.3 e at most, in perchlorates, where our DFT code's match a calculation with all the electrons."}, "notes": ["Sites are numbered by element in the order of the structure's list, and are given only where an element's atoms differ by 0.05 e or more.", "A Bader charge is not an oxidation state: in a salt it's usually smaller, and in an alloy it also counts how the atoms share the space.", "Our own script averages the atoms' charges, and gives any maximum of the density on a bond between two like atoms of a non-metal or metalloid to those atoms.", "Electrons between the atoms, as in an electride, count as an atom's unless the density has a maximum there.", "The values leave out spin–orbit coupling."], "structure": {"cell": {"a": 4.103, "b": 6.835, "c": 13.687}, "sites": [["Sc", "2a", 0, 0, 0], ["Sc", "4j", 0.5, 0, 0.3781], ["Au", "8l", 0, 0.2959, 0.3341], ["Si", "4h", 0, 0.1747, 0.5], ["Si", "4i", 0, 0, 0.2168]], "relaxed_in": "r²SCAN", "starting_structure": "a calculated one from the Alexandria database"}, "values": {"mean_charges_e": {"Sc": 1.6, "Au": -1.1, "Si": -0.1}, "charges_of_unlike_sites_e": {"Si1": -0.45, "Si2": 0.26}, "mean_basin_volumes_Å3": {"Sc": 11.6, "Au": 22.3, "Si": 17.0}}, "ground_state": {"method": "r²SCAN", "program": "our DFT code", "energy_above_hull_meV_per_atom": 51, "magnetic_order": "none"}, "run_times": {"this_property": ["Our DFT code, r²SCAN single point with Bader charges (11 atoms, 480 k-points): 31 s on 4 vCPUs (AMD EPYC)."]}}